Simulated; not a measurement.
{"reaction": "SnMe3(NHiPr) → SnMe3 + NHiPr", "what": "Loss of NHiPr from (isopropylamido)trimethyltin as a radical, in the gas", "ligands": {"Me": "methyl", "NHiPr": "isopropylamido"}, "about": "Each species is calculated as one uncharged molecule in vacuum, in its lowest form found, whatever its form in a real solid, liquid or vapour. Molecules are chosen to fill series, and some have never been made.", "series": ["Loss of NHiPr from MMe3(NHiPr) as a radical, in the gas", "Loss of X from SnMe3X as a radical, in the gas"], "method": {"program": "The DFT code, in Gaussian basis sets, with all electrons and scalar relativity (X2C).", "structures": "Shapes, conformers and spins were searched with the learned potential OrbMol-v2. The lowest few of each spin were then relaxed in PBE0-D3(BJ), which also gave the harmonic vibrations. That used x2c-TZVPPall on C and H, and the energies' basis on other atoms.", "energies": "Single points on those structures, each with a search for lower electronic states, in x2c-TZVPPall (quadruple zeta from K on) with added diffuse functions, and with no counterpoise correction. Open shells are unrestricted, and so is a singlet where that lowers it. Each species has the spin that is lowest in ωB97M-V, which is the main method. ωB97M(2) is a double hybrid.", "CCSD(T)": "On restricted Hartree–Fock orbitals, in x2c-TZVPPall, plus MP2's change on going to x2c-QZVPPall with added diffuse functions. Hf to Hg instead have cc-pwCVTZ-PP and cc-pwCVQZ-PP, with core potentials. The valence is correlated, with any shells just under it, and the rest is frozen. It isn't extrapolated to a complete basis.", "thermal_terms": "An ideal gas at 1 bar, of rigid rotors with PBE0-D3(BJ)'s unscaled harmonic vibrations. The entropy of modes under about 100 cm⁻¹ is damped by Grimme's formula. Only one conformer counts, so entropies and free energies of floppy molecules are rough. All the methods share these terms, and the spin–orbit shift.", "charges_and_bond_orders": "Intrinsic charges and spin populations come from the DFT code's own form of intrinsic atomic orbitals, and bond orders are Wiberg–Mayer indices in similar orbitals.", "spin_orbit_coupling": "Its shift is that of self-consistent two-component PBE0, in a triple-zeta basis with spin–orbit core potentials on heavy atoms. A light degenerate radical has its first-order lowering instead, and a free F, Cl or Br atom has its hydride's shift plus that lowering (an atom's from the DFT code's built-in PBE atom)."}, "check_against_measurements": "This reaction counts as unchecked, as the check had too few cases like it. On 36 measured main-group bond enthalpies (nearly all to H, halogens or alkyls, and none of them to Ga or In), ωB97M-V is off by a mean of 10 kJ/mol (3.1%), and passes the marks that were set beforehand.", "check_of_the_search": "Of 139 random reactions that were searched again, with 2.5 times the effort and other random starts, 0 of 263 species and 2 of 32 saddles came out over 4 kJ/mol lower. The largest fall in a barrier was 41 kJ/mol (13%). The reaction enthalpies moved by a mean of 0.1 kJ/mol (0.04%). That leaves out 1 whose repeat hadn't ended.", "products_less_reactants": {"enthalpy_at_298_K_kJ_per_mol": {"ωB97M-V": 297.5, "PBE0-D3(BJ)": 283.5, "r²SCAN-D4": 270.7, "ωB97M(2)": 305.4, "CCSD(T)": 304.2}, "agreement": "The 5 values agree on its sign. They span 35 kJ/mol, or 12% of ωB97M-V's.", "its_parts_kJ_per_mol": {"ωB97M-V electronic energy": 309.9, "spin–orbit shift": -0.4, "PBE0-D3(BJ) zero-point energy": -12.9, "heating to 298 K": 0.9}, "PBE0-D3(BJ)_entropy_at_298_K_J_per_mol_K": 185, "ωB97M-V_Gibbs_energy_at_1_bar_kJ_per_mol": {"298 K": 242, "500 K": 202, "700 K": 162}, "D3(BJ)_dispersion's_part_of_PBE0's_value_kJ_per_mol": 15.5}, "the_broken_bond_in_PBE0-D3(BJ)": {"ligand": "NHiPr", "distances_Å": {"Sn–N": 2.046}, "bond_order": 0.81, "relaxed_force_constant_N_per_m": 249, "ligand's_intrinsic_charge_e": -0.39, "ligand's_Bader_charge_e": -0.57, "electronic_energy_to_part_the_unrelaxed_fragments_kJ_per_mol": 303, "their_relaxation_afterwards_kJ_per_mol": {"the rest": -3, "the ligand": -5}}, "ceilings_on_the_rate": {"method": "A rough ceiling, as no path was searched: the equilibrium constant, times the rate at which the two products would rejoin if every collision of hard spheres 5 Å across did so, and at most kT/h. A barrier to rejoining, a change of spin or the need to line up makes the real rate lower, perhaps by powers of ten. It's the forward rate alone, in the high-pressure limit, so a small molecule at a reactor's pressure can be far slower, and a surface far faster. The rates aren't checked against measurements, and an error of 10 kJ/mol changes one 8-fold at 300 °C. The methods share their entropies, whose error can be tenfold too, and isn't in the spread.", "200 °C": {"log10_of_the_rate_per_s": {"ωB97M-V": -13.2, "PBE0-D3(BJ)": -11.6, "r²SCAN-D4": -10.2, "ωB97M(2)": -14.0, "CCSD(T)": -13.9}, "spread_across_methods_in_powers_of_ten": 3.8, "in_ωB97M-V": {"set_by": "the products' parting", "ΔH_kJ_per_mol": 296, "log10_of_the_prefactor_of_exp(−ΔH/RT)_per_s": 19.5}}, "300 °C": {"log10_of_the_rate_per_s": {"ωB97M-V": -7.4, "PBE0-D3(BJ)": -6.1, "r²SCAN-D4": -4.9, "ωB97M(2)": -8.1, "CCSD(T)": -8.0}, "spread_across_methods_in_powers_of_ten": 3.2, "in_ωB97M-V": {"set_by": "the products' parting", "ΔH_kJ_per_mol": 295, "log10_of_the_prefactor_of_exp(−ΔH/RT)_per_s": 19.5}}, "400 °C": {"log10_of_the_rate_per_s": {"ωB97M-V": -3.3, "PBE0-D3(BJ)": -2.2, "r²SCAN-D4": -1.3, "ωB97M(2)": -3.9, "CCSD(T)": -3.8}, "spread_across_methods_in_powers_of_ten": 2.7, "in_ωB97M-V": {"set_by": "the products' parting", "ΔH_kJ_per_mol": 294, "log10_of_the_prefactor_of_exp(−ΔH/RT)_per_s": 19.5}}}, "species": [{"species": "SnMe3(NHiPr)", "name": "(isopropylamido)trimethyltin", "formula": "C6H17NSn", "spin": "singlet", "starts_relaxed": {"by the learned potential": 32, "by DFT, until clearly higher": 3}, "in_PBE0-D3(BJ)": {"bonds_to_the_centre": [{"ligand": "Me", "count": 3, "distances_Å": {"Sn–C": 2.143}, "bond_order": 0.88, "relaxed_force_constant_N_per_m": 215, "ligand's_intrinsic_charge_e": -0.29}, {"ligand": "NHiPr", "count": 1, "distances_Å": {"Sn–N": 2.046}, "bond_order": 0.81, "relaxed_force_constant_N_per_m": 249, "ligand's_intrinsic_charge_e": -0.39}], "angles_degrees": {"C–Sn–C": [111, 112], "C–Sn–N": [104, 108, 110]}, "centre's_charge_e": {"intrinsic": 1.27, "Bader": 1.74}, "dipole_moment_D": 0.94, "highest_filled_level_eV": -6.11, "orbital_gap_eV": 5.72, "zero_point_energy_kJ_per_mol": 571.7, "entropy_at_298_K_J_per_mol_K": 500, "strongest_harmonic_infrared_bands_[cm⁻¹,km/mol]": [[536, 53], [547, 53], [775, 133], [2922, 64], [3110, 70]], "atoms_Å": "Sn 0.000 0.000 0.000; C -0.795 0.583 -1.902; H -1.881 0.491 -1.905; H -0.390 -0.058 -2.685; H -0.534 1.618 -2.123; C -0.603 1.344 1.566; H -0.326 2.367 1.310; H -0.118 1.076 2.505; H -1.683 1.298 1.708; C -0.535 -2.019 0.476; H -0.265 -2.254 1.505; H -1.607 -2.170 0.350; H 0.000 -2.696 -0.190; C 4.367 0.252 0.384; C 2.928 0.255 0.874; C 2.709 -0.847 1.896; N 2.029 0.070 -0.254; H 5.065 0.406 1.210; H 4.531 1.047 -0.347; H 4.596 -0.702 -0.096; H 2.757 1.217 1.388; H 1.695 -0.824 2.304; H 2.863 -1.824 1.432; H 3.399 -0.742 2.735; H 2.279 0.699 -1.007"}}, {"species": "SnMe3", "name": "trimethyltin", "formula": "C3H9Sn", "spin": "doublet", "⟨S²⟩_in_ωB97M-V": 0.752, "starts_relaxed": {"by the learned potential": 16, "by DFT, until clearly higher": 1}, "in_PBE0-D3(BJ)": {"bonds_to_the_centre": [{"ligand": "Me", "count": 3, "distances_Å": {"Sn–C": 2.164}, "bond_order": 0.91, "relaxed_force_constant_N_per_m": 194, "ligand's_intrinsic_charge_e": -0.28}], "angles_degrees": {"C–Sn–C": [108]}, "centre's_charge_e": {"intrinsic": 0.84, "Bader": 1.14}, "centre's_intrinsic_spin_population": 0.81, "dipole_moment_D": 0.38, "highest_filled_level_eV": -5.3, "orbital_gap_eV": 2.93, "zero_point_energy_kJ_per_mol": 280.2, "entropy_at_298_K_J_per_mol_K": 373, "strongest_harmonic_infrared_bands_[cm⁻¹,km/mol]": [[513, 70], [776, 134], [3052, 39], [3145, 23], [3166, 16]], "atoms_Å": "Sn 0.000 0.000 0.000; C 1.465 -0.328 1.559; H 2.473 -0.183 1.174; H 1.284 0.391 2.361; H 1.377 -1.337 1.961; C -1.965 -0.223 0.880; H -2.063 0.494 1.698; H -2.096 -1.230 1.273; H -2.740 -0.026 0.140; C 0.196 2.050 -0.667; H -0.552 2.279 -1.426; H 0.046 2.709 0.191; H 1.188 2.225 -1.080"}}, {"species": "NHiPr", "name": "isopropylaminyl radical", "formula": "C3H8N", "smiles": "CC(C)[NH]", "spin": "doublet", "⟨S²⟩_in_ωB97M-V": 0.754}], "run_times": ["search over shapes, conformers and spins, with the learned potential OrbMol-v2, 3 runs (12 to 25 atoms): 19 to 269 s each on 4 vCPUs (AMD EPYC).", "PBE0-D3(BJ) relaxations and vibrations, in the DFT code (25 atoms): 398 s on 8 vCPUs (AMD EPYC).", "single points in four functionals, with PBE0's charges and bond orders, in the DFT code (25 atoms): 183 s on 8 vCPUs (AMD EPYC).", "PBE0-D3(BJ) relaxations and vibrations, in the DFT code, 2 runs (12 to 13 atoms): 43 to 248 s each on 4 vCPUs (AMD EPYC).", "single points in four functionals, with PBE0's charges and bond orders, in the DFT code, 2 runs (12 to 13 atoms): 61 to 102 s each on 4 vCPUs (AMD EPYC).", "PBE0 single points without and with spin–orbit coupling, in the DFT code (25 atoms): 18 s on 8 vCPUs (AMD EPYC).", "CCSD(T) in a triple-zeta basis, and MP2 in a quadruple-zeta one, in the DFT code (25 atoms): 886 s on 32 vCPUs (AMD EPYC).", "PBE0 single points without and with spin–orbit coupling, in the DFT code, 2 runs (12 to 13 atoms): 35 to 42 s each on 4 vCPUs (AMD EPYC).", "CCSD(T) in a triple-zeta basis, and MP2 in a quadruple-zeta one, in the DFT code (13 atoms): 183 s on 16 vCPUs (AMD EPYC).", "CCSD(T) in a triple-zeta basis, and MP2 in a quadruple-zeta one, in the DFT code (12 atoms): 126 s on 8 vCPUs (AMD EPYC).", "PBE0-D3(BJ) single points of the two unrelaxed fragments, in the DFT code (13 atoms): 9 s on 8 vCPUs (AMD EPYC)."]}